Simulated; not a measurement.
{"step": "CH2* → CH* + H*", "face": "Ni₂Al₃(10-11)", "about": "Part of a network of reactions for the thermal atomic layer deposition of Ni2Al3 on itself. The slab was cut from the crystal at rev-vdW-DF2's lattice (a = 4.023, c = 4.895 Å), and is 8.5 Å thick, with its lowest 56% of atoms held and Al outermost. In rev-vdW-DF2 it had the lowest surface energy of 27 endings of 9 low-index faces that aren't polar, each in its smallest cell, at chemical potentials midway between those of the film's equilibria with its two neighbouring solids. In rev-vdW-DF2's tests of this slab with Cl, CO and an adatom, a finer k-mesh than the energies' moved an energy of adsorption by up to 0.01 eV (0.9%), a wider cell (where the site was the same) by 0.01 eV (0.9%), and more held layers by 0.04 eV (2.9%), where the percentages are of those energies' mean size.", "method": "Plane-wave PAW DFT in our DFT code. rev-vdW-DF2 made the structures and vibrations, from starts that learned potentials proposed, and r²SCAN+rVV10, optB88-vdW and RPBE are single points on those structures. optB88-vdW is close kin to rev-vdW-DF2, so their agreement shows little, and RPBE has no dispersion, so it binds large fragments too weakly. A star marks what is adsorbed. Each fragment is alone in its cell on a clean face, where a film that grows is crowded and rough. Energies are electronic, with no zero-point energy unless they say so. The slab is Al60Ni30, with its lowest 50 atoms held, in a cell of 1.21 nm² by 25 Å, with a dipole correction. Its k-mesh is 2×2 shifted for structures and 3×3 for energies, which are extrapolated from a Gaussian smearing of 0.2 eV. Each energy had a search for lower electronic states. rev-vdW-DF2's also tested for a magnet, and the other methods have spin only where it found one. Wavenumbers are with the slab held still, so by the reduced mass the stretch of a bond to one of its atoms is too low, by up to about half where that atom is much the lighter. Reactants and products are each at their lowest found, and apart, from runs that aren't among those timed here. Atoms count as bonded within 1.22 times the sum of their covalent radii plus 0.1 Å, and hollows of different stacking aren't told apart.", "search": "The learned potential PET-MAD began 18 scans and 40 guesses with the bonds half made, and refined the lowest, which it also tried at 24 other places. Another learned potential climbed from 32 copies of the lowest tops. DFT tried 2 of the lowest paths, and a lower one may exist. Moves between sites and conformers are taken to be faster than the step. One calculator jumped between all these structures, which is the likely cause of any warning on its trajectory's energy.", "known_errors": ["Against 15 barriers of small molecules on Ru, Rh, Ir and NiAl, derived from measurements (three are those of functionals that match molecular beams, one of them RPBE), the mean absolute error was 0.41 eV (46% of the mean size) in rev-vdW-DF2, 0.50 (55%) in r²SCAN+rVV10, 0.35 (39%) in optB88-vdW and 0.16 (18%) in RPBE. On average rev-vdW-DF2 put the 7 from the gas 0.56 eV (77%) too low, the 5 splittings on the surface 0.29 eV (31%) too low and the 3 recombinations 0.28 eV (22%) too high. In rev-vdW-DF2, 29 differences between them of over 0.2 eV (0.87 on average) were 58% off, and 86% had the right sign. So rev-vdW-DF2 missed our pass mark (0.2 eV and 25%, with differences under 50% off and 85% right in sign). RPBE met it. Trends between faces are barely tested. No measured case had a halogen, a precursor or a large ligand, or was on Mo or a silicide.", "A random 162 steps were searched again on PET-MAD alone, about three times as hard and from another seed. In rev-vdW-DF2 its top was over 0.1 eV lower (about 14% of a typical barrier) in 24, and that much higher in 11. Only 10 of the lower ones were converged saddles that lead to the products, and those were at most 0.5 eV lower.", "As a test of the program alone, VASP made r²SCAN+rVV10 single points on the same structures for 1099 steps of smaller fragments without spin. Its barriers differed from our DFT code's by a mean 0.004 eV (0.6% of their mean size), and by at most 0.03."], "outcome": "The top is a saddle that was converged on DFT's forces, with a negative curvature along its mode. DFT relaxations from its two sides gave the structures before and after it. Those could stop at 0.05 eV/Å, so either may be a shelf and no true minimum.", "top_above_the_reactants_eV": {"rev-vdW-DF2": 1.22, "r²SCAN+rVV10": 1.17, "optB88-vdW": 1.27, "RPBE": 1.39, "range": "0.22 eV, 17% of their mean size (0.10 eV without RPBE)"}, "reaction_energy_eV": {"rev-vdW-DF2": -0.58, "r²SCAN+rVV10": -0.78, "optB88-vdW": -0.6, "RPBE": -0.43, "range": "0.35 eV, 59% of their mean size (0.20 eV without RPBE)", "signs": "agree"}, "rates": {"about": "By transition-state theory, at kT/h over the highest in free energy of the top and the two sides, with no tunnelling, diffusion or count of equivalent paths. Where two fragments meet, a constant is per site, and is to be multiplied by both coverages. The adsorbate's atoms vibrate harmonically on a rigid slab, with imaginary modes and those under 50 cm⁻¹ raised to that, which understates the entropy of what is loosely bound.", "°C": [200, 300, 400], "forward": {"rev-vdW-DF2_zero_point_change_to_the_top_eV": -0.15, "rev-vdW-DF2_prefactor_over_the_top_at_300_°C_per_s": "8.0e+12", "log10_rate_constant_per_s": {"rev-vdW-DF2": [1.4, 3.5, 4.9], "r²SCAN+rVV10": [2.0, 4.0, 5.4], "optB88-vdW": [1.0, 3.1, 4.6], "RPBE": [-0.3, 2.1, 3.7], "range": [2.3, 1.9, 1.7], "range_without_RPBE": [1.0, 0.9, 0.8]}}, "backward": {"rev-vdW-DF2_zero_point_change_to_the_top_eV": -0.03, "rev-vdW-DF2_prefactor_over_the_top_at_300_°C_per_s": "9.5e+12", "log10_rate_constant_per_s": {"rev-vdW-DF2": [-5.9, -2.6, -0.2], "r²SCAN+rVV10": [-7.5, -3.9, -1.3], "optB88-vdW": [-6.7, -3.2, -0.8], "RPBE": [-6.0, -2.7, -0.3], "range": [1.6, 1.3, 1.1], "range_without_RPBE": [1.6, 1.3, 1.1]}}}, "in_rev-vdW-DF2": {"apart": {"CH2*": "C to 2 Al", "CH*": "C to 4 Al", "H*": "H to 1 Al"}, "along_the_path": {"before": {"eV_against_the_top_on_the_structures_mesh": -0.63, "parting_C1–H2_Å": 1.12, "bonded": "C to 3 Al"}, "top": {"eV_against_the_top_on_the_structures_mesh": 0.0, "parting_C1–H2_Å": 1.6, "bonded": "C to 4 Al; H to 1 Al"}, "after": {"eV_against_the_top_on_the_structures_mesh": -1.38, "parting_C1–H2_Å": 3.22, "bonded": "C to 4 Al; H to 2 Al"}}, "at_the_top": {"bonds_to_the_slab_Å": {"C1–Al(s)": [2.05, 2.07, 2.22, 2.38], "H2–Al(s)": [1.69]}, "own_bonds_Å": {"C1–H3": 1.1}, "bader_charge_e": -2.14, "bader_charges_e": {"C1": -1.8, "H2": -0.38, "H3": 0.05}, "work_function_eV": {"clean": 3.87, "with_it": 3.8}, "largest_move_of_a_slab_atom_Å": 0.13, "wavenumbers_cm-1": "1123i 263 430 458 520 708 931 1559 2972", "structure_Å": "C1 0.00 0.00 1.01; H2 1.23 -0.81 1.64; H3 -0.25 0.19 2.07; Al(s) -1.84 1.11 -0.01; Al(s) 1.73 -1.01 0.04; Al(s) 0.84 1.58 -0.02; Al(s) -0.99 -1.47 -0.02"}}, "run_times": ["a search for a fragment's poses with the learned potential PET-MAD (93 atoms): 157 s on 16 vCPUs (Intel Xeon).", "a search for a step's saddles with the learned potential PET-MAD (93 atoms): 393 s on 16 vCPUs (Intel Xeon).", "rev-vdW-DF2 search for a saddle and its ends in our DFT code, with the learned potential PET-MAD choosing the steps (93 atoms): 755 s on 16 vCPUs (Intel Xeon).", "rev-vdW-DF2 relaxation of a slab in our DFT code (90 atoms): 31 s on 16 vCPUs (AMD EPYC).", "rev-vdW-DF2 single point on a slab in our DFT code, with a search for lower electronic states, 3 runs (90 to 93 atoms): 43 to 861 s each on 16 vCPUs (Intel Xeon).", "r²SCAN+rVV10 single point on a slab in our DFT code, with a search for lower electronic states, 2 runs (90 to 93 atoms): 135 to 183 s each on 16 vCPUs (AMD EPYC).", "optB88-vdW single point on a slab in our DFT code, with a search for lower electronic states, 2 runs (90 to 93 atoms): 32 to 58 s each on 16 vCPUs (AMD EPYC).", "RPBE single point on a slab in our DFT code, with a search for lower electronic states, 2 runs (90 to 93 atoms): 42 to 69 s each on 16 vCPUs (AMD EPYC, Intel Xeon).", "searches for saddles and their ends with a learned potential, and not DFT (93 atoms): 8 s on one shared H100.", "rev-vdW-DF2 force constants of an adsorbate by finite differences in our DFT code (93 atoms): 490 s on 16 vCPUs (Intel Xeon)."]}